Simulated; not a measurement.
{"formula": "NaYbFeO3", "space_group": "C2/m", "property": "relaxed structure and formation energy", "method": {"name": "r²SCAN+U (U = 2.5 eV on Fe)", "program": "our DFT code", "known_error": "On oxides and halides with a U in our tests, it missed measured formation enthalpies by 0.03 eV per atom and volumes by 1% on average."}, "notes": ["DFT took every step of the relaxation. No distortion of lower symmetry was looked for, except any that an order of spins or orbitals brings, so the crystal may be unstable against one.", "The values with spin–orbit coupling rest on a further run, with no atom moved and the spins started along c. All the others leave it out. In our tests on six compounds, our DFT code and VASP differed by 0.01 eV per atom on average in the coupling's effect on the formation energy.", "The hull is built from a list of measured and predicted phases of these elements, in the same method. Most of those were relaxed by a learned potential and then loosely by DFT, which in a few left the potential's cell as it was.", "The energies of the metals with a U, and of O₂, F₂ and Cl₂, each have a shift that is fitted to measured formation enthalpies.", "A label such as Yb1 counts that element's sites, in the structure's order.", "The formation energy is relative to bcc Na, fcc Yb, Fe's fitted energy and O₂'s fitted energy.", "Our list of phases has no other structure of this formula, so none was compared.", "r²SCAN binds trivalent Yb too weakly, by about 0.6 eV for each Yb atom beyond its usual error, and divalent YbCl₂ by 0.4, in our tests against measurement. It also puts Yb's filled 4f levels too high, which narrows the gap of a compound of divalent Yb or closes it.", "Its two gaps alone don't show whether spin–orbit coupling has inverted the bands.", "r²SCAN+U can choose the wrong magnetic order, or give one to a crystal that really has none.", "With a U, an order of the d orbitals can distort a crystal far more than it really does."], "caution": "Some of these results are doubtful; see the notes after them.", "structure": {"cell": {"a": 10.673, "b": 3.315, "c": 8.898, "beta": 115.04}, "sites": [["Na", "4i", 0.3294, 0, 0.1635], ["Yb", "2a", 0, 0, 0], ["Yb", "2c", 0, 0, 0.5], ["Fe", "4i", 0.3311, 0, 0.6674], ["O", "4i", 0.0112, 0, 0.2563], ["O", "4i", 0.338, 0, 0.4372], ["O", "4i", 0.3451, 0, 0.9014]], "relaxed_in": "r²SCAN+U (U = 2.5 eV on Fe)", "before_relaxation": {"source": "a calculated one from the Open Quantum Materials Database", "space_group": "Cmcm", "cell": {"a": 3.352, "b": 10.476, "c": 9.645}, "sites": [["Na", "4c", 0, 0.2496, 0.25], ["Yb", "4a", 0, 0, 0], ["Fe", "4c", 0, 0.524, 0.25], ["O", "4c", 0, 0.9272, 0.25], ["O", "8f", 0, 0.3796, 0.5936]]}}, "values": {"formation_energy_eV_per_atom": -2.393, "energy_above_hull_meV_per_atom": 37, "band_gap_eV": 0.0, "states_at_fermi_level_per_eV_per_atom": 0.35, "unenhanced_sommerfeld_coefficient_mJ_per_K2_per_mol_of_atoms": 0.83, "density_g_per_cm3": 6.98, "volume_Å3_per_atom": 11.88, "magnetic_order": "ferromagnetic", "kind_of_order_is_decided_in_this_method": false, "net_moment_μB_per_formula_unit": 5.0, "formation_energy_with_spin_orbit_eV_per_atom": -2.411, "band_gap_with_spin_orbit_eV": 0.06, "dimensions_of_bonding": 3, "is_polar": false, "nearest_neighbours_Å": {"Fe–O": 2.02, "Yb–O": 2.22, "Na–O": 2.37}, "neighbours": {"Na": "6 O at 2.37 to 2.42 Å [NaO₆ octahedron, angles 86 to 98°]", "Yb1": "6 O (2 at 2.23 and 4 at 2.24 Å) [YbO₆ octahedron, angles 84 to 96°]", "Yb2": "6 O (2 at 2.22 and 4 at 2.29 Å) [YbO₆ octahedron, angles 84 to 96°]", "Fe": "6 O at 2.02 to 2.33 Å [FeO₆ octahedron, uneven bonds, angles 87 to 97°]", "O1": "2 Yb at 2.22 and 2.23 Å, 2 Fe at 2.25 Å and 2 Na at 2.42 Å", "O2": "3 Fe (1 at 2.08 and 2 at 2.33 Å), 2 Yb at 2.29 Å and 1 Na at 2.40 Å", "O3": "1 Fe at 2.02 Å, 2 Yb at 2.24 Å and 3 Na (2 at 2.37 and 1 at 2.41 Å)"}, "shortest_distances_of_other_pairs_Å": {"Na–Na": 3.15, "Na–Fe": 3.18, "Na–Yb": 3.19, "Yb–Fe": 3.2, "Fe–Fe": 3.2, "Yb–Yb": 3.31}, "lowest_mixture_of_other_formulas": [{"formula": "NaFeO2", "space_group": "R-3m", "share_of_atoms": 0.444, "formation_energy_eV_per_atom": -1.797, "structure_is_from": "the Materials Project"}, {"formula": "Yb2O3", "space_group": "Ia-3", "share_of_atoms": 0.278, "formation_energy_eV_per_atom": -3.558, "structure_is_from": "the Materials Project"}, {"formula": "NaYbO2", "space_group": "R-3m", "share_of_atoms": 0.222, "formation_energy_eV_per_atom": -2.892, "structure_is_by_analogy": true}, {"formula": "Fe", "share_of_atoms": 0.056}], "energy_above_that_mixture_meV_per_atom": 37}, "notes_on_the_results": {"notes": ["The states at the Fermi level are averaged over about 0.1 eV. Its bands overlap so little that this average may be what gives it most of them, so they and the Sommerfeld coefficient are only rough.", "The crystal's relaxation began in space group Cmcm with 12 atoms in the primitive cell, and didn't keep that symmetry.", "Through its 6 O, Na shares edges with 4 Na, 5 Yb and 3 Fe, and corners with 2 Yb and 4 Fe. Through its 6 O, Yb1 shares edges with 6 Na, 2 Yb and 4 Fe, and corners with 4 Na and 2 Yb (Yb–O–Yb 174°). Through its 6 O, Yb2 shares edges with 4 Na, 2 Yb and 6 Fe, and corners with 2 Yb (Yb–O–Yb 174°) and 4 Fe. Through its 6 O, Fe shares edges with 3 Na, 5 Yb and 4 Fe, and corners with 4 Na and 2 Yb.", "Started from a learned potential's guess instead, DFT relaxes the crystal into another form, which isn't clearly lower.", "The lowest calculated mixture of competing phases rests on the fitted energy of Fe, with which that metal's compounds are usually off by 0.1 eV for each of its atoms, and seldom by over 0.3. Alloys and other metal-rich compounds of Fe are left out in r²SCAN+U, and one of them might lower the mixture.", "The magnetic order is undecided, since the lowest states are too close to rank with confidence.", "Occupations of the d shells' natural orbitals, out of 1 for each spin, with U = 2.5 eV on Fe: Fe, majority 1.00 × 4, 0.99 and minority 0.88, 0.16, 0.08, 0.05 × 2.", "The electrons with a U may settle in several states, and this is the lowest that a search found in this cell. The orbitals with a U have less symmetry than the starting structure, and the atoms were free to follow.", "Any gap is under 0.05 eV, as the valence and conduction bands touch or nearly do. They are at most 0.04 eV apart.", "The crystal comes out as a metal with its U, which suits insulators: a U favours moments, and an order of charges or orbitals that would open a gap can be missed."]}, "run_times": {"relaxation_and_ground_state": ["The learned potential PET-OMat, first guess at the structure, which DFT may not use (12 atoms): 7 s on 4 vCPUs (Intel Xeon).", "Our DFT code, r²SCAN+U single point, 30 runs: from 30 s (12 atoms, 36 k-points, spin-polarised, light settings) to 18 min (12 atoms, 64 k-points, spin-polarised) on 4 vCPUs, summing to 85 min.", "Our DFT code, r²SCAN+U single point, 56 runs (spin-polarised): from 30 s (12 atoms, 180 k-points, light settings) to 35 min (24 atoms, 120 k-points, light settings) on 16 vCPUs, summing to 2.4 h.", "Our DFT code, r²SCAN+U single point, 9 runs (24 atoms, spin-polarised): from 2.7 min (96 k-points, light settings) to 60 min (336 k-points) on 32 vCPUs, summing to 4.0 h.", "Our DFT code, r²SCAN+U search for the lowest filling of the orbitals, 5 runs (spin-polarised, light settings): from 47 s (24 atoms, 8 k-points) to 11 min (12 atoms, 24 k-points) on 4 vCPUs (Intel Xeon), summing to 17 min.", "Our DFT code, r²SCAN+U relaxation, 23 runs (spin-polarised): from 69 s (12 atoms, 216 k-points, 2 steps) to 36 min (24 atoms, 60 k-points, 24 steps) on 16 vCPUs, summing to 3.3 h.", "Our DFT code, r²SCAN+U relaxation, 9 runs (spin-polarised): from 16 min (24 atoms, 140 k-points, 2 steps) to 2.4 h (24 atoms, 120 k-points, 33 steps) on 32 vCPUs, summing to 8.4 h.", "Our DFT code, r²SCAN+U relaxation, with its SCF unconverged, 9 runs (spin-polarised): from 3.8 min (24 atoms, 140 k-points) to 97 min (24 atoms, 60 k-points, 22 steps) on 16 vCPUs, summing to 2.8 h.", "Our DFT code, r²SCAN+U single point, with its SCF unconverged, 3 runs (24 atoms, spin-polarised): from 12 min (315 k-points) to 38 min (252 k-points) on 16 vCPUs (Intel Xeon), summing to 65 min.", "Our DFT code, r²SCAN+U single point with band energies, 2 runs (12 atoms, 960 k-points, spin-polarised): 2.4 min (bands at 46 k-points) and 3.8 min (bands at 427 k-points) on 16 vCPUs (Intel Xeon).", "Our DFT code, r²SCAN+U single point with density of states (12 atoms, 135 k-points, 1,080-point k-mesh for the density of states, spin-polarised): 46 s on 16 vCPUs (Intel Xeon).", "Our DFT code, r²SCAN+U+SOC single point with density of states (12 atoms, 135 k-points, 1,080-point k-mesh for the density of states): 13 min on 16 vCPUs (Intel Xeon).", "Our DFT code, r²SCAN+U+SOC single point with band energies, 2 runs (12 atoms, 135 k-points): 5.7 min (bands at 20 k-points) and 6.7 min (with a search for the band edges over many further k-points) on 16 vCPUs.", "Together these used 564 vCPU-hours."]}}